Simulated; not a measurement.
{"formula": "NiPt12Zn3", "space_group": "P4/mmm", "property": "magnetic ground state among collinear orders", "method": {"name": "r²SCAN", "program": "dft", "known_error": "On metals of V to Ni other than oxides and halides in our tests, it told rightly whether a magnet has a net moment or is an antiferromagnet in 82 of 96, made strong magnets' net moments 14% too large on average, and gave moments to 13 of 22 that have no magnetic order. Its competing phases and elements may have used any of our builds. Put on one zero, their energies agreed within 0.13 meV per atom in nine of ten, but about one magnetic run in fifty ended in another state."}, "notes": ["The moments are spins alone, and a site's is that within a sphere whose radius is about 0.4 of its atom's shortest bond.", "The values with spin–orbit coupling rest on a further run, with no atom moved and the spins started along c. All the others leave it out.", "Plain r²SCAN's moments in the antiferromagnetic metals that we tested were about right where the measured ones are large, but 1 to 2 μB too high where those are about 2 μB or less. Plain r²SCAN also gives moments, small or large, to many metals that have no magnetic order."], "caution": "Some of these results are doubtful; see the notes after them.", "values": {"magnetic_order": "antiferromagnetic", "kind_of_order_is_decided_in_this_method": true, "net_moment_μB_per_formula_unit": 0.0, "site_moments_μB": {"Ni": [0.99, -0.99]}, "with_spin_orbit": {"sizes_of_spin_moments_μB": {"Ni": 0.96}}, "without_it_on_the_same_k_points": {"sizes_of_spin_moments_μB": {"Ni": 1.0}}, "list_of_orders": [{"order": "the ground state's order (spins opposed in all of the Ni–Ni pairs at 3.88 Å and all at 15.54 Å)", "energy_meV_per_magnetic_atom": -53}, {"order": "spins opposed in all of the Ni–Ni pairs at 3.88 Å and none at 15.54 Å", "energy_meV_per_magnetic_atom": -51}, {"order": "spins opposed in half of the Ni–Ni pairs at 3.88 Å and all at 15.54 Å", "energy_meV_per_magnetic_atom": -40}, {"order": "spins opposed in half of the Ni–Ni pairs at 3.88 Å and none at 15.54 Å", "energy_meV_per_magnetic_atom": -39}, {"order": "parallel spins (0.8 μB on Ni)", "energy_meV_per_magnetic_atom": 0}]}, "structure": {"cell": {"a": 3.886, "c": 15.519}, "sites": [["Ni", "1a", 0, 0, 0], ["Pt", "1c", 0.5, 0.5, 0], ["Pt", "1d", 0.5, 0.5, 0.5], ["Pt", "2h", 0.5, 0.5, 0.2481], ["Pt", "4i", 0, 0.5, 0.1225], ["Pt", "4i", 0, 0.5, 0.3742], ["Zn", "1b", 0, 0, 0.5], ["Zn", "2g", 0, 0, 0.2495]], "relaxed_in": "r²SCAN", "starting_structure": "a calculated one from the Alexandria database"}, "ground_state": {"method": "r²SCAN", "program": "dft", "energy_above_hull_meV_per_atom": 2}, "notes_on_the_results": {"notes": ["By their coarse meshes of k-points, the list's energies can be several meV off.", "Spins are opposed in all of the Ni–Ni pairs at 3.89 Å and in none at 5.50 Å. The spins form alternating (111) layers, 2.7 Å apart.", "This is the lowest state found from seven collinear starts. The list's distances and energies, per Ni, are from rougher runs with fewer k-points, on the structure relaxed from parallel spins. With the two compared states relaxed and with the full k-points, this state lies 54 meV per Ni below parallel spins. The list leaves out further states, from −1.0 up."]}}